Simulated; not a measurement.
{"formula": "Ca2PdO4", "space_group": "Pbam", "property": "electronic permittivity and Born charges", "method": {"name": "HSE06 perturbation theory, with the ions held, on the structure from r²SCAN", "program": "dft", "known_error": "In our tests of HSE06 on 19 crystals without moments, the electronic permittivity was typically 2% from the measured one, and at worst 35% too low."}, "notes": ["The indices and the reflectance, at normal incidence, hold well below the gap and above the vibrations, and the polarisability is by Clausius and Mossotti's relation. A single permittivity is a mean over directions, and the single index and the reflectance follow from the mean electronic permittivity. The principal indices are listed lowest first, and the birefringence is their spread.", "Tensors have x along a and y in the plane of a and b, and a Born tensor is that of the atom at its site's listed position, with a row for each direction of the field. An element's sites are numbered in the structure's order.", "The structure's stability wasn't tested in HSE06."], "caution": "Some of these results are doubtful; see the notes after them.", "values": {"electronic_permittivity": 5.17, "refractive_index": 2.27, "principal_refractive_indices": [2.033, 2.161, 2.59], "birefringence": 0.557, "reflectance_below_the_gap": 0.151, "electronic_polarisability_Å3_per_formula_unit": 12.1, "electronic_permittivity_tensor": [[4.13, 0, 0], [0, 4.67, 0], [0, 0, 6.71]], "born_charges_e": [{"site": "Ca", "mean": 2.46, "tensor": [[2.84, 0.31, 0], [0.85, 2.4, 0], [0, 0, 2.16]]}, {"site": "Pd", "mean": 3.27, "tensor": [[1.47, -0.43, 0], [-0.4, 2.73, 0], [0, 0, 5.62]]}, {"site": "O1", "mean": -2.05, "tensor": [[-1.73, -0.37, 0], [-0.44, -1.14, 0], [0, 0, -3.28]]}, {"site": "O2", "mean": -2.05, "tensor": [[-1.84, 0.44, 0], [0.5, -2.62, 0], [0, 0, -1.69]]}]}, "structure": {"cell": {"a": 5.756, "b": 9.422, "c": 3.204}, "sites": [["Ca", "4g", 0.0825, 0.3151, 0], ["Pd", "2b", 0, 0, 0.5], ["O", "4g", 0.213, 0.0488, 0], ["O", "4h", 0.1334, 0.8029, 0.5]], "relaxed_in": "r²SCAN", "starting_structure": "a calculated one from the Open Quantum Materials Database"}, "ground_state": {"method": "r²SCAN", "program": "dft", "energy_above_hull_meV_per_atom": 0, "magnetic_order": "none"}, "notes_on_the_results": {"notes": ["Where the gap without exact exchange is narrow or closed, as it is here, HSE06's electronic permittivity can be far off.", "The remaining notes are on the crystal's structure and ground state.", "In our tests on compounds of Rh, Ir, Pd, Pt or Au with oxygen or a halogen, so narrow a gap in r²SCAN was typically 45 to 65% narrower than HSE06's, which may itself be too wide."]}, "run_times": {"this_property": ["HSE06 single point (14 atoms, 48 k-points): 15 s on 16 vCPUs (AMD EPYC).", "HSE06 DFPT permittivity and Born charges with their ground state (14 atoms, 48 k-points, further k-points of its own for the field's response): 65 s on 16 vCPUs (AMD EPYC).", "Together these used 21 vCPU-minutes."]}}